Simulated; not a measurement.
{"formula": "FePt3O8", "space_group": "P6_3mc", "property": "magnetocrystalline anisotropy and orbital moments", "method": {"name": "r²SCAN with spin–orbit coupling, by second variation with a local stand-in for r²SCAN's exchange–correlation kernel in the spins' response", "program": "dft", "known_error": "On 20 ferromagnetic metals in our tests, given their measured structures and orders, it had the measured easy direction for 15 and the anisotropy constant within a factor of two for 10, but another order can reverse its sign."}, "notes": ["The finest k-mesh has 1,440 points, with 156 empty bands and a smearing of 0.1 eV.", "An element's sites are numbered as they come in the structure.", "The remaining notes are on the crystal's structure and ground state.", "Without a U, r²SCAN can turn an insulating oxide or halide with moments into a metal.", "r²SCAN can give a metal moments that are too large, or that the real one lacks, and can choose the wrong order."], "caution": "The crystal's structure or ground state is in some doubt; see the notes after the results.", "structure": {"cell": {"a": 6.112, "c": 8.683}, "sites": [["Fe", "2b", "1/3", "2/3", 0], ["Pt", "6c", 0.1678, 0.8322, 0.2964], ["O", "2a", 0, 0, 0.1852], ["O", "2b", "1/3", "2/3", 0.4096], ["O", "6c", 0.1625, 0.8375, 0.9113], ["O", "6c", 0.4769, 0.5231, 0.1676]], "relaxed_in": "r²SCAN", "starting_structure": "a calculated one from the Alexandria database"}, "values": {"anisotropy_constant_MJ_per_m3": null}, "ground_state": {"method": "r²SCAN", "program": "dft", "energy_above_hull_meV_per_atom": 94, "magnetic_order": "ferromagnetic"}, "notes_on_the_results": {"notes": ["None of the figures below is given as a value, since it is an oxide or a halide that comes out as a metal, which is often false and then spoils the anisotropy.", "Spin–orbit coupling is added to the collinear state by second variation. In r²SCAN the spin moments within atomic spheres are Fe 3.70, Pt −0.07, O4 0.08 μB. The net spin moment gives μ₀M = 0.33 T.", "The spins come out lying in the plane at right angles to c. Along c they cost 4.19 meV per magnetic atom more, so K = −4.78 MJ/m³, to within about 0.02 from the k-points and their smearing.", "Orbital moments within atomic spheres, in second variation, with the spins along c and then along a, and positive where parallel to the atom's spin: Fe 0.017 and 0.044; Pt 0.023 and 0.025; O4 −0.006 and −0.004 μB.", "The remaining notes are on the crystal's structure and ground state.", "The Fe ions lie on a symmetry axis and, by a rough count from the net moment, may have their d level partly filled. Uniform strains that split it led to no clearly lower state, but no run started from a Jahn–Teller distortion that alternates from ion to ion. So r²SCAN could have missed a gap that needs such a distortion, or an order of the orbitals or charges."]}, "run_times": {"this_property": ["r²SCAN single point with force-theorem magnetic anisotropy, 2 runs (24 atoms, 180 k-points, spin-polarised): 1.9 min and 4.4 min (1,440-point k-mesh for the non-self-consistent bands) on 16 vCPUs (AMD EPYC).", "pymatgen, Ewald sums of magnetic dipoles: 1 s on 4 vCPUs (AMD EPYC).", "Together these used 1.7 vCPU-hours."]}}